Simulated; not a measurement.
{"formula": "CaMgCu2Ga2", "space_group": "P-3m1", "property": "optical response and colour of a metal", "method": {"name": "r²SCAN", "program": "dft", "known_error": "In our tests on 21 metals, its reflectance near 633 nm missed the measured one by 4 percentage points in the median, but by 19 to 28 in copper, TiN and AuAl₂, and in an earlier test by 38 in VN."}, "notes": ["The spectrum is that of independent particles, without local fields or spin–orbit coupling. The free electrons' damping isn't calculated, but taken as 0.1 eV. The transitions between bands are smeared by 0.1 eV, and their lifetimes, which would smooth peaks and dips, are left out.", "A reflectance is a flat surface's at normal incidence, and the colour is that of its mirror reflection in daylight. They and ε are means over polarisations. The film is free-standing and has that mean ε, and the sunlight is AM1.5G. The sphere is far smaller than the wavelength, and a value for a range is a mean over photon energy. The dip is the lowest clear local minimum from 390 to 750 nm, and its place is only rough.", "r²SCAN puts the filled d bands of Cu too high, so any transitions from them begin too low, in a true metal by some tenths of an eV.", "The lowest plasmon is taken as the first energy at which ε₁ rises through zero with an ε₂ under 2, or under 5 if that zero is sharp. The strongest peak of energy loss can lie far higher. Over 8 eV ε₁ often grazes zero, so the plasmon can be many eV wide, and another zero could have counted. Its energy hasn't been tested against measurement."], "structure": {"cell": {"a": 4.247, "c": 6.979}, "sites": [["Ca", "1a", 0, 0, 0], ["Mg", "1b", 0, 0, 0.5], ["Cu", "2d", "1/3", "2/3", 0.3208], ["Ga", "2d", "1/3", "2/3", 0.7058]], "relaxed_in": "r²SCAN", "starting_structure": "a calculated one from the Alexandria database"}, "values": {"unscreened_plasma_energy_of_free_electrons_eV": 5.85, "least_unscreened_plasma_energy_over_polarisations_eV": 2.94, "polarisation_of_plasmon_and_onset": "across c", "lowest_plasmon_eV": 12.99, "interband_onset_eV": null, "reflectance_percent": {"450 nm": 58, "550 nm": 46, "633 nm": 69, "650 nm": 71}, "permittivity_at_633_nm": {"ε1": -9.2, "ε2": 18}, "dip_in_reflectance": {"wavelength_nm": 540, "reflectance_percent": 45}, "interband_ε2": {"0.5 eV": 29, "0.75 eV": 33, "1 eV": 25, "1.25 eV": 16, "1.5 eV": 15, "2 eV": 15, "3 eV": 13, "5 eV": 6.1}, "plasmonic_quality_−ε1/ε2_at_633_nm": 0.52, "colour_CIELAB": {"L*": 78, "a*": 16, "b*": -3, "C*": 16}, "sunlight_absorbed_by_an_opaque_piece_percent": 34, "daylight_through_a_10_nm_film_percent": 31, "width_of_hyperbolic_range_eV": 0.86, "absorption_of_a_small_sphere_in_water_um2_per_um3": {"400 to 700 nm": 19, "700 to 1350 nm": 2.8}, "mean_interband_ε2_from_800_to_2500_nm": 23}, "ground_state": {"method": "r²SCAN", "program": "dft", "energy_above_hull_meV_per_atom": 35, "magnetic_order": "none"}, "notes_on_the_results": {"notes": ["The free electrons' plasma energy is 5.85 eV (6.9 across c and 2.9 along c). The plasmon is given for light polarised across c, where the crystal conducts best. That polarisation's ε₁ first rises through zero at 2.30 eV, but with an ε₂ of 8.9 that is too damped to count as a plasmon. The lowest zero that is sharp, or has little loss, is the plasmon at 12.99 eV.", "Up to 8 eV, the mean ε₂ of the transitions between bands has local peaks of 33 at 0.8 eV, 22 at 1.8 eV and 17 at 2.6 eV. For light polarised across c, the ε₂ of the transitions between bands is already over 1 at 0.3 eV, the lowest energy that is looked at, so no onset is given. A clear window, in which it stays under 1 just above the plasmon, is looked for only where the plasmon lies under 5 eV.", "At 633 nm, depending on the polarisation, it reflects 70% across c and 67% along c, a contrast of 3 points.", "Between 0.5 and 5 eV, a small sphere of it in water absorbs with its most prominent peak at 2.16 eV, where its cross-section for each volume is 27 μm² per μm³ and ε is −3.8 + 6.7i for the polarisation that absorbs most. By 5 eV that cross-section has risen further, to 92. The sphere's plasmon needs ε₁ near −3.5 and a small ε₂.", "From 0.74 eV to 1.60 eV the crystal is hyperbolic: ε₁ is negative for one polarisation and positive for another, and in both larger in size than ε₂. The loss matters least at 1.40 eV, where ε is −27 + 15i across c and 29 + 16i along c. Its lower end is set by the positive ε₁, and just beyond it ε is 8.6 + 9.1i along c. Its upper end is set by the positive ε₁, and just beyond it ε is 33 + 34i along c."]}, "run_times": {"this_property": ["r²SCAN single point with independent-particle optics (6 atoms, 700 k-points, 82 bands, k·p interpolation between the k-points): 2.3 min on 4 vCPUs (Intel Xeon)."]}}